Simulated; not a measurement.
{"material": "amorphous B₀.₆Ta₀.₄O₁.₉ on 4H-SiC", "family": "amorphous insulators on GaN and silicon carbide", "design": {"channel": "4H-SiC", "host": "B", "guest": "Ta", "share": 0.4, "nitrogen": 0}, "what": "one periodic stack of amorphous B₀.₆Ta₀.₄O₁.₉ and 4H-SiC(0001), with two interfaces", "formula": "Ta15B23C120H24O84Si120", "method": "Quenched from the melt with the learned potential PET-MAD, and partly relaxed in r²SCAN with the channel's inner planes held. The barriers use this stack's line-up, HSE06 edges for the channel, and dielectric-dependent PBE0 edges for the vibrating glass. The channel is two mirrored halves, whose backs are capped with hydrogen and face each other across a gap.", "check_against_measurements": {"summary": "Barriers for holes were compared with 18 photoemission values from three groups, mostly of simple oxides on GaN. A change of insulator within one group's values was 0.63 eV off, against 1.03 eV for predicting no change, but among the metal oxides alone it was hardly better than predicting no change. Barriers for electrons failed the same check (1.6 eV off, no better than no change), and oxynitrides, the interface's own dipole and the other properties are unchecked.", "properties": {"barrier for holes": {"bar": "missed, with an error in a change of 0.63 eV, where 0.5 was allowed and predicting no change gives 1.03", "least_change_taken_as_resolved": "0.65 eV"}}, "failed": {"barrier for electrons": "an error in a change of 1.63 eV, against a bar of 0.50 and 1.60 for predicting no change"}}, "caveats": ["The hybrid's gaps of these glasses can miss those of real films by about 2 eV either way. Silica's is 9.9 eV against a measured 8.9 (Afanas'ev and Stesmans, 2000), and MgO's barriers on GaN are 2.3 eV for holes and 0.1 for electrons, against a measured 1.2 and 2.8 (Supardan and colleagues, 2019)."], "caution": "Some of these results are doubtful; see the notes after them.", "quench_ps": 13.8, "barriers_ev": {"electrons": 0.943, "holes": 2.69}, "r2scan_gap_at_one_k_point_ev": 2.676, "largest_force_left_ev_angstrom": 0.154, "structure_from_learned_potential": {"lattice_angstrom": [[9.228, 5.328, 0.0], [-9.228, 5.328, 0.0], [0.0, 0.0, 46.194]], "sites_fractional": [["Si", 0.9985, 0.4962, 0.593], ["Si", 0.1628, 0.8365, 0.5939], ["Si", 0.0018, 0.9986, 0.5919], ["Si", 0.1653, 0.3293, 0.5919], ["Si", 0.3355, 0.6668, 0.5932], ["Si", 0.3323, 0.1695, 0.5939], ["Si", 0.4943, 0.5045, 0.5925], ["Si", 0.6692, 0.8399, 0.5945], ["Si", 0.5047, 0.0019, 0.5963], ["Si", 0.6677, 0.3424, 0.5933], ["Si", 0.8315, 0.6634, 0.592], ["Si", 0.8361, 0.1753, 0.5938], ["C", 0.1666, 0.6685, 0.5818], ["C", 0.3358, 0.0017, 0.5818], ["C", 0.1668, 0.1646, 0.5784], ["C", 0.3294, 0.4998, 0.5783], ["C", 0.5011, 0.8359, 0.5802], ["C", 0.499, 0.3377, 0.5802], ["C", 0.6658, 0.6699, 0.5804], ["C", 0.8357, 0.0062, 0.5807], ["C", 0.6667, 0.1715, 0.5812], ["C", 0.8351, 0.5004, 0.5784], ["C", 0.9967, 0.8305, 0.5785], ["C", 0.001, 0.3336, 0.5788], ["Si", 0.1665, 0.6671, 0.5395], ["Si", 0.3342, 0.0003, 0.5398], ["Si", 0.1668, 0.1662, 0.5383], ["Si", 0.3327, 0.4999, 0.5382], ["Si", 0.5002, 0.834, 0.5393], ["Si", 0.4996, 0.334, 0.539], ["Si", 0.6663, 0.6675, 0.539], ["Si", 0.8337, 0.0015, 0.5392], ["Si", 0.6663, 0.1674, 0.5395], ["Si", 0.8337, 0.4998, 0.5383], ["Si", 0.9994, 0.8326, 0.5383], ["Si", 0.9998, 0.3329, 0.5384], ["C", 0.1667, 0.5, 0.5252], ["C", 0.3333, 0.8333, 0.5252], ["C", 0.1667, 1.0, 0.5252], ["C", 0.3333, 0.3333, 0.5252], ["C", 0.5, 0.6667, 0.5252], ["C", 0.5, 0.1667, 0.5252], ["C", 0.6667, 0.5, 0.5252], ["C", 0.8333, 0.8333, 0.5252], ["C", 0.6667, 1.0, 0.5252], ["C", 0.8333, 0.3333, 0.5252], ["C", 0.0, 0.6667, 0.5252], ["C", 0.0, 0.1667, 0.5252], ["Si", 0.1667, 0.5, 0.4842], ["Si", 0.3333, 0.8333, 0.4842], ["Si", 0.1667, 1.0, 0.4842], ["Si", 0.3333, 0.3333, 0.4842], ["Si", 0.5, 0.6667, 0.4842], ["Si", 0.5, 0.1667, 0.4842], ["Si", 0.6667, 0.5, 0.4842], ["Si", 0.8333, 0.8333, 0.4842], ["Si", 0.6667, 1.0, 0.4842], ["Si", 0.8333, 0.3333, 0.4842], ["Si", 0.0, 0.6667, 0.4842], ["Si", 0.0, 0.1667, 0.4842], ["C", 0.1667, 0.6667, 0.4706], ["C", 0.3333, 0.0, 0.4706], ["C", 0.1667, 0.1667, 0.4706], ["C", 0.3333, 0.5, 0.4706], ["C", 0.5, 0.8333, 0.4706], ["C", 0.5, 0.3333, 0.4706], ["C", 0.6667, 0.6667, 0.4706], ["C", 0.8333, 0.0, 0.4706], ["C", 0.6667, 0.1667, 0.4706], ["C", 0.8333, 0.5, 0.4706], ["C", 0.0, 0.8333, 0.4706], ["C", 0.0, 0.3333, 0.4706], ["Si", 0.1667, 0.6667, 0.4297], ["Si", 0.3333, 0.0, 0.4297], ["Si", 0.1667, 0.1667, 0.4297], ["Si", 0.3333, 0.5, 0.4297], ["Si", 0.5, 0.8333, 0.4297], ["Si", 0.5, 0.3333, 0.4297], ["Si", 0.6667, 0.6667, 0.4297], ["Si", 0.8333, 0.0, 0.4297], ["Si", 0.6667, 0.1667, 0.4297], ["Si", 0.8333, 0.5, 0.4297], ["Si", 0.0, 0.8333, 0.4297], ["Si", 0.0, 0.3333, 0.4297], ["C", 1.0, 0.5, 0.4162], ["C", 0.1667, 0.8333, 0.4162], ["C", 0.0, 0.0, 0.4162], ["C", 0.1667, 0.3333, 0.4162], ["C", 0.3333, 0.6667, 0.4162], ["C", 0.3333, 0.1667, 0.4162], ["C", 0.5, 0.5, 0.4162], ["C", 0.6667, 0.8333, 0.4162], ["C", 0.5, 1.0, 0.4162], ["C", 0.6667, 0.3333, 0.4162], ["C", 0.8333, 0.6667, 0.4162], ["C", 0.8333, 0.1667, 0.4162], ["Si", 1.0, 0.5, 0.3752], ["Si", 0.1667, 0.8333, 0.3752], ["Si", 0.0, 0.0, 0.3752], ["Si", 0.1667, 0.3333, 0.3752], ["Si", 0.3333, 0.6667, 0.3752], ["Si", 0.3333, 0.1667, 0.3752], ["Si", 0.5, 0.5, 0.3752], ["Si", 0.6667, 0.8333, 0.3752], ["Si", 0.5, 1.0, 0.3752], ["Si", 0.6667, 0.3333, 0.3752], ["Si", 0.8333, 0.6667, 0.3752], ["Si", 0.8333, 0.1667, 0.3752], ["C", 0.1667, 0.6667, 0.3616], ["C", 0.3333, 0.0, 0.3616], ["C", 0.1667, 0.1667, 0.3616], ["C", 0.3333, 0.5, 0.3616], ["C", 0.5, 0.8333, 0.3616], ["C", 0.5, 0.3333, 0.3616], ["C", 0.6667, 0.6667, 0.3616], ["C", 0.8333, 0.0, 0.3616], ["C", 0.6667, 0.1667, 0.3616], ["C", 0.8333, 0.5, 0.3616], ["C", 0.0, 0.8333, 0.3616], ["C", 0.0, 0.3333, 0.3616], ["H", 0.1667, 0.6667, 0.3384], ["H", 0.3333, 0.0, 0.3384], ["H", 0.1667, 0.1667, 0.3384], ["H", 0.3333, 0.5, 0.3384], ["H", 0.5, 0.8333, 0.3384], ["H", 0.5, 0.3333, 0.3384], ["H", 0.6667, 0.6667, 0.3384], ["H", 0.8333, 0.0, 0.3384], ["H", 0.6667, 0.1667, 0.3384], ["H", 0.8333, 0.5, 0.3384], ["H", 0.0, 0.8333, 0.3384], ["H", 0.0, 0.3333, 0.3384], ["Si", 0.9939, 0.498, 0.9991], ["Si", 0.1636, 0.834, 0.9997], ["Si", 0.9975, 0.0022, 0.0019], ["Si", 0.1723, 0.3383, 0.0001], ["Si", 0.3339, 0.6691, 0.9997], ["Si", 0.333, 0.1675, 0.0004], ["Si", 0.4974, 0.5011, 0.0006], ["Si", 0.6681, 0.8364, 0.0007], ["Si", 0.4957, 0.9975, 0.9991], ["Si", 0.672, 0.3383, 0.9994], ["Si", 0.8367, 0.6729, 0.0], ["Si", 0.8327, 0.1627, 0.9991], ["C", 0.1643, 0.6656, 0.0121], ["C", 0.3321, 0.9999, 0.0132], ["C", 0.1677, 0.1698, 0.0138], ["C", 0.3339, 0.5044, 0.0145], ["C", 0.499, 0.8344, 0.0136], ["C", 0.5019, 0.3348, 0.0128], ["C", 0.6662, 0.6672, 0.0129], ["C", 0.832, 0.0011, 0.0152], ["C", 0.6654, 0.1662, 0.0119], ["C", 0.8337, 0.5039, 0.0141], ["C", 0.0012, 0.8366, 0.0148], ["C", 0.0001, 0.333, 0.0121], ["Si", 0.1659, 0.6662, 0.0539], ["Si", 0.3331, 0.9999, 0.0543], ["Si", 0.1669, 0.1673, 0.0546], ["Si", 0.3334, 0.5011, 0.0548], ["Si", 0.4998, 0.8336, 0.0544], ["Si", 0.5008, 0.3336, 0.0542], ["Si", 0.6667, 0.6667, 0.0542], ["Si", 0.833, 0.0004, 0.0551], ["Si", 0.6663, 0.1662, 0.0538], ["Si", 0.8335, 0.5009, 0.0545], ["Si", 0.0003, 0.8337, 0.0549], ["Si", 0.9999, 0.3331, 0.0538], ["C", 0.1667, 0.5, 0.068], ["C", 0.3333, 0.8333, 0.068], ["C", 0.1667, 1.0, 0.068], ["C", 0.3333, 0.3333, 0.068], ["C", 0.5, 0.6667, 0.068], ["C", 0.5, 0.1667, 0.068], ["C", 0.6667, 0.5, 0.068], ["C", 0.8333, 0.8333, 0.068], ["C", 0.6667, 1.0, 0.068], ["C", 0.8333, 0.3333, 0.068], ["C", 0.0, 0.6667, 0.068], ["C", 0.0, 0.1667, 0.068], ["Si", 0.1667, 0.5, 0.109], ["Si", 0.3333, 0.8333, 0.109], ["Si", 0.1667, 1.0, 0.109], ["Si", 0.3333, 0.3333, 0.109], ["Si", 0.5, 0.6667, 0.109], ["Si", 0.5, 0.1667, 0.109], ["Si", 0.6667, 0.5, 0.109], ["Si", 0.8333, 0.8333, 0.109], ["Si", 0.6667, 1.0, 0.109], ["Si", 0.8333, 0.3333, 0.109], ["Si", 0.0, 0.6667, 0.109], ["Si", 0.0, 0.1667, 0.109], ["C", 0.1667, 0.6667, 0.1227], ["C", 0.3333, 0.0, 0.1227], ["C", 0.1667, 0.1667, 0.1227], ["C", 0.3333, 0.5, 0.1227], ["C", 0.5, 0.8333, 0.1227], ["C", 0.5, 0.3333, 0.1227], ["C", 0.6667, 0.6667, 0.1227], ["C", 0.8333, 0.0, 0.1227], ["C", 0.6667, 0.1667, 0.1227], ["C", 0.8333, 0.5, 0.1227], ["C", 0.0, 0.8333, 0.1227], ["C", 0.0, 0.3333, 0.1227], ["Si", 0.1667, 0.6667, 0.1635], ["Si", 0.3333, 0.0, 0.1635], ["Si", 0.1667, 0.1667, 0.1635], ["Si", 0.3333, 0.5, 0.1635], ["Si", 0.5, 0.8333, 0.1635], ["Si", 0.5, 0.3333, 0.1635], ["Si", 0.6667, 0.6667, 0.1635], ["Si", 0.8333, 0.0, 0.1635], ["Si", 0.6667, 0.1667, 0.1635], ["Si", 0.8333, 0.5, 0.1635], ["Si", 0.0, 0.8333, 0.1635], ["Si", 0.0, 0.3333, 0.1635], ["C", 1.0, 0.5, 0.177], ["C", 0.1667, 0.8333, 0.177], ["C", 0.0, 0.0, 0.177], ["C", 0.1667, 0.3333, 0.177], ["C", 0.3333, 0.6667, 0.177], ["C", 0.3333, 0.1667, 0.177], ["C", 0.5, 0.5, 0.177], ["C", 0.6667, 0.8333, 0.177], ["C", 0.5, 1.0, 0.177], ["C", 0.6667, 0.3333, 0.177], ["C", 0.8333, 0.6667, 0.177], ["C", 0.8333, 0.1667, 0.177], ["Si", 1.0, 0.5, 0.218], ["Si", 0.1667, 0.8333, 0.218], ["Si", 0.0, 0.0, 0.218], ["Si", 0.1667, 0.3333, 0.218], ["Si", 0.3333, 0.6667, 0.218], ["Si", 0.3333, 0.1667, 0.218], ["Si", 0.5, 0.5, 0.218], ["Si", 0.6667, 0.8333, 0.218], ["Si", 0.5, 1.0, 0.218], ["Si", 0.6667, 0.3333, 0.218], ["Si", 0.8333, 0.6667, 0.218], ["Si", 0.8333, 0.1667, 0.218], ["C", 0.1667, 0.6667, 0.2317], ["C", 0.3333, 0.0, 0.2317], ["C", 0.1667, 0.1667, 0.2317], ["C", 0.3333, 0.5, 0.2317], ["C", 0.5, 0.8333, 0.2317], ["C", 0.5, 0.3333, 0.2317], ["C", 0.6667, 0.6667, 0.2317], ["C", 0.8333, 0.0, 0.2317], ["C", 0.6667, 0.1667, 0.2317], ["C", 0.8333, 0.5, 0.2317], ["C", 0.0, 0.8333, 0.2317], ["C", 0.0, 0.3333, 0.2317], ["H", 0.1667, 0.6667, 0.2548], ["H", 0.3333, 0.0, 0.2548], ["H", 0.1667, 0.1667, 0.2548], ["H", 0.3333, 0.5, 0.2548], ["H", 0.5, 0.8333, 0.2548], ["H", 0.5, 0.3333, 0.2548], ["H", 0.6667, 0.6667, 0.2548], ["H", 0.8333, 0.0, 0.2548], ["H", 0.6667, 0.1667, 0.2548], ["H", 0.8333, 0.5, 0.2548], ["H", 0.0, 0.8333, 0.2548], ["H", 0.0, 0.3333, 0.2548], ["Ta", 0.5733, 0.7318, 0.7188], ["O", 0.0285, 0.8777, 0.67], ["O", 0.4267, 0.1541, 0.9204], ["O", 0.6093, 0.3914, 0.7458], ["Ta", 0.2811, 0.2887, 0.6575], ["O", 0.0702, 0.3825, 0.8956], ["O", 0.4574, 0.3402, 0.6781], ["O", 0.83, 0.1451, 0.9638], ["O", 0.5787, 0.8772, 0.9185], ["O", 0.3449, 0.4374, 0.9221], ["O", 0.5398, 0.2135, 0.8269], ["B", 0.059, 0.9001, 0.6418], ["O", 0.018, 0.9757, 0.8141], ["O", 0.6413, 0.8508, 0.8455], ["Ta", 0.4017, 0.8246, 0.9337], ["O", 0.1166, 0.791, 0.8595], ["B", 0.122, 0.1066, 0.8046], ["O", 0.6766, 0.1399, 0.6845], ["B", 0.9015, 0.3413, 0.644], ["O", 0.4716, 0.971, 0.9633], ["O", 0.1411, 0.8471, 0.6289], ["O", 0.7482, 0.1409, 0.7594], ["O", 0.8196, 0.1317, 0.9045], ["B", 0.6762, 0.6913, 0.7838], ["O", 0.2794, 0.6652, 0.9033], ["B", 0.3399, 0.4286, 0.9517], ["O", 0.6249, 0.6208, 0.757], ["O", 0.0111, 0.9803, 0.6267], ["O", 0.0181, 0.8214, 0.7225], ["O", 0.3364, 0.1741, 0.9654], ["B", 0.5732, 0.472, 0.6836], ["O", 0.1431, 0.1566, 0.6805], ["B", 0.0216, 0.4599, 0.8321], ["O", 0.5589, 0.5635, 0.7023], ["O", 0.1546, 0.8364, 0.9642], ["Ta", 0.9622, 0.9647, 0.6985], ["O", 0.0521, 0.6856, 0.774], ["O", 0.7049, 0.5241, 0.6701], ["O", 0.4152, 0.6044, 0.8643], ["B", 0.3321, 0.0559, 0.7258], ["O", 0.8194, 0.6397, 0.6273], ["O", 0.5562, 0.8344, 0.6862], ["O", 0.6014, 0.8712, 0.7508], ["B", 0.6222, 0.1676, 0.8406], ["O", 0.4245, 0.8654, 0.8455], ["O", 0.8165, 0.8046, 0.7856], ["Ta", 0.2588, 0.7431, 0.8663], ["O", 0.9763, 0.4867, 0.8064], ["O", 0.7195, 0.6664, 0.8805], ["O", 0.3467, 0.6531, 0.6285], ["B", 0.772, 0.2806, 0.692], ["O", 0.5876, 0.6415, 0.8067], ["B", 0.832, 0.4069, 0.9496], ["O", 0.3412, 0.6804, 0.9635], ["O", 0.8718, 0.5061, 0.869], ["Ta", 0.3957, 0.2474, 0.8443], ["O", 0.6772, 0.3777, 0.6285], ["Ta", 0.8612, 0.3095, 0.8859], ["Ta", 0.6682, 0.9875, 0.6602], ["B", 0.2992, 0.9117, 0.6891], ["O", 0.3062, 0.938, 0.7428], ["O", 0.3995, 0.3982, 0.7613], ["O", 0.227, 0.7781, 0.6909], ["O", 0.8592, 0.6988, 0.9651], ["Ta", 0.0043, 0.8568, 0.9409], ["O", 0.3683, 0.6353, 0.7284], ["B", 0.7421, 0.3991, 0.7418], ["O", 0.6731, 0.2159, 0.8679], ["O", 0.4694, 0.5115, 0.6281], ["O", 0.9805, 0.4653, 0.628], ["O", 0.319, 0.4879, 0.6668], ["B", 0.9564, 0.5418, 0.7813], ["O", 0.2062, 0.3574, 0.9649], ["B", 0.2248, 0.5367, 0.7284], ["O", 0.7014, 0.3526, 0.9642], ["Ta", 0.7792, 0.9927, 0.9348], ["O", 0.2607, 0.1615, 0.8149], ["O", 0.343, 0.9164, 0.9015], ["O", 0.3145, 0.1627, 0.7348], ["O", 0.8298, 0.3867, 0.9206], ["O", 0.0394, 0.0889, 0.731], ["B", 0.3104, 0.119, 0.9382], ["O", 0.8829, 0.3599, 0.6723], ["B", 0.3764, 0.0594, 0.8976], ["O", 0.531, 0.0035, 0.6314], ["B", 0.6784, 0.0099, 0.7554], ["O", 0.6448, 0.0619, 0.8288], ["O", 0.7792, 0.8334, 0.7143], ["O", 0.3248, 0.1802, 0.6289], ["B", 0.5744, 0.9264, 0.8398], ["O", 0.1761, 0.3899, 0.7307], ["Ta", 0.2622, 0.4492, 0.8877], ["O", 0.9448, 0.3335, 0.8462], ["O", 0.3564, 0.0981, 0.8711], ["B", 0.378, 0.5577, 0.642], ["B", 0.734, 0.5119, 0.6421], ["O", 0.6767, 0.8516, 0.9659], ["O", 0.3643, 0.0481, 0.6959], ["B", 0.8948, 0.845, 0.8109], ["Ta", 0.9067, 0.6869, 0.8717], ["O", 0.8439, 0.4615, 0.7632], ["O", 0.7658, 0.3487, 0.7165], ["O", 0.4711, 0.4915, 0.9654], ["O", 0.1768, 0.03, 0.927], ["O", 0.107, 0.1929, 0.7846], ["O", 0.8496, 0.7491, 0.8339], ["O", 0.9837, 0.9974, 0.967], ["O", 0.8387, 0.2021, 0.6304], ["O", 0.8763, 0.9077, 0.9185], ["O", 0.1637, 0.3138, 0.6266], ["O", 0.9643, 0.4799, 0.9639], ["Ta", 0.1322, 0.757, 0.7366], ["Ta", 0.2039, 0.2496, 0.7486], ["O", 0.678, 0.8636, 0.6293], ["O", 0.1554, 0.5669, 0.845], ["O", 0.1205, 0.5749, 0.7285], ["O", 0.8498, 0.0218, 0.6748], ["Ta", 0.6004, 0.6523, 0.8487], ["B", 0.542, 0.4639, 0.755], ["O", 0.5306, 0.4453, 0.8458], ["O", 0.2659, 0.3025, 0.867], ["O", 0.9805, 0.7314, 0.9097]]}, "structure_after_r2scan": {"lattice_angstrom": [[9.228, 5.328, 0.0], [-9.228, 5.328, 0.0], [0.0, 0.0, 46.194]], "sites_fractional": [["Si", 0.9978, 0.4937, 0.593], ["Si", 0.1641, 0.8345, 0.5933], ["Si", 0.0019, 0.9966, 0.5918], ["Si", 0.165, 0.3275, 0.5919], ["Si", 0.3357, 0.6645, 0.5932], ["Si", 0.3325, 0.1675, 0.5935], ["Si", 0.4947, 0.5021, 0.5923], ["Si", 0.6694, 0.837, 0.5941], ["Si", 0.5049, 0.9992, 0.5963], ["Si", 0.6674, 0.3398, 0.5931], ["Si", 0.8312, 0.6612, 0.592], ["Si", 0.8359, 0.1725, 0.5937], ["C", 0.1666, 0.6661, 0.5819], ["C", 0.3366, 0.0002, 0.5816], ["C", 0.1666, 0.163, 0.5784], ["C", 0.3295, 0.4979, 0.5783], ["C", 0.501, 0.8335, 0.5803], ["C", 0.4992, 0.3356, 0.5801], ["C", 0.666, 0.6679, 0.5803], ["C", 0.8359, 0.0039, 0.5807], ["C", 0.6666, 0.1693, 0.5813], ["C", 0.8352, 0.4987, 0.5785], ["C", 0.9968, 0.8285, 0.5784], ["C", 0.0009, 0.3318, 0.5789], ["Si", 0.1665, 0.6664, 0.5395], ["Si", 0.3345, 0.0001, 0.5397], ["Si", 0.1667, 0.166, 0.5383], ["Si", 0.3326, 0.4995, 0.5382], ["Si", 0.5001, 0.8335, 0.5393], ["Si", 0.4996, 0.3337, 0.5389], ["Si", 0.6662, 0.6671, 0.539], ["Si", 0.8339, 0.0012, 0.5391], ["Si", 0.6663, 0.167, 0.5395], ["Si", 0.8338, 0.4996, 0.5383], ["Si", 0.9992, 0.832, 0.5383], ["Si", 0.9999, 0.3326, 0.5384], ["C", 0.1667, 0.5, 0.5252], ["C", 0.3333, 0.8333, 0.5252], ["C", 0.1667, 1.0, 0.5252], ["C", 0.3333, 0.3333, 0.5252], ["C", 0.5, 0.6667, 0.5252], ["C", 0.5, 0.1667, 0.5252], ["C", 0.6667, 0.5, 0.5252], ["C", 0.8333, 0.8333, 0.5252], ["C", 0.6667, 1.0, 0.5252], ["C", 0.8333, 0.3333, 0.5252], ["C", 0.0, 0.6667, 0.5252], ["C", 0.0, 0.1667, 0.5252], ["Si", 0.1667, 0.5, 0.4842], ["Si", 0.3333, 0.8333, 0.4842], ["Si", 0.1667, 1.0, 0.4842], ["Si", 0.3333, 0.3333, 0.4842], ["Si", 0.5, 0.6667, 0.4842], ["Si", 0.5, 0.1667, 0.4842], ["Si", 0.6667, 0.5, 0.4842], ["Si", 0.8333, 0.8333, 0.4842], ["Si", 0.6667, 1.0, 0.4842], ["Si", 0.8333, 0.3333, 0.4842], ["Si", 0.0, 0.6667, 0.4842], ["Si", 0.0, 0.1667, 0.4842], ["C", 0.1667, 0.6667, 0.4706], ["C", 0.3333, 0.0, 0.4706], ["C", 0.1667, 0.1667, 0.4706], ["C", 0.3333, 0.5, 0.4706], ["C", 0.5, 0.8333, 0.4706], ["C", 0.5, 0.3333, 0.4706], ["C", 0.6667, 0.6667, 0.4706], ["C", 0.8333, 0.0, 0.4706], ["C", 0.6667, 0.1667, 0.4706], ["C", 0.8333, 0.5, 0.4706], ["C", 0.0, 0.8333, 0.4706], ["C", 0.0, 0.3333, 0.4706], ["Si", 0.1667, 0.6667, 0.4297], ["Si", 0.3333, 0.0, 0.4297], ["Si", 0.1667, 0.1667, 0.4297], ["Si", 0.3333, 0.5, 0.4297], ["Si", 0.5, 0.8333, 0.4297], ["Si", 0.5, 0.3333, 0.4297], ["Si", 0.6667, 0.6667, 0.4297], ["Si", 0.8333, 0.0, 0.4297], ["Si", 0.6667, 0.1667, 0.4297], ["Si", 0.8333, 0.5, 0.4297], ["Si", 0.0, 0.8333, 0.4297], ["Si", 0.0, 0.3333, 0.4297], ["C", 1.0, 0.5, 0.4162], ["C", 0.1667, 0.8333, 0.4162], ["C", 0.0, 0.0, 0.4162], ["C", 0.1667, 0.3333, 0.4162], ["C", 0.3333, 0.6667, 0.4162], ["C", 0.3333, 0.1667, 0.4162], ["C", 0.5, 0.5, 0.4162], ["C", 0.6667, 0.8333, 0.4162], ["C", 0.5, 1.0, 0.4162], ["C", 0.6667, 0.3333, 0.4162], ["C", 0.8333, 0.6667, 0.4162], ["C", 0.8333, 0.1667, 0.4162], ["Si", 1.0, 0.5, 0.3752], ["Si", 0.1667, 0.8333, 0.3752], ["Si", 0.0, 0.0, 0.3752], ["Si", 0.1667, 0.3333, 0.3752], ["Si", 0.3333, 0.6667, 0.3752], ["Si", 0.3333, 0.1667, 0.3752], ["Si", 0.5, 0.5, 0.3752], ["Si", 0.6667, 0.8333, 0.3752], ["Si", 0.5, 1.0, 0.3752], ["Si", 0.6667, 0.3333, 0.3752], ["Si", 0.8333, 0.6667, 0.3752], ["Si", 0.8333, 0.1667, 0.3752], ["C", 0.1667, 0.6667, 0.3616], ["C", 0.3333, 0.0, 0.3616], ["C", 0.1667, 0.1667, 0.3616], ["C", 0.3333, 0.5, 0.3616], ["C", 0.5, 0.8333, 0.3616], ["C", 0.5, 0.3333, 0.3616], ["C", 0.6667, 0.6667, 0.3616], ["C", 0.8333, 0.0, 0.3616], ["C", 0.6667, 0.1667, 0.3616], ["C", 0.8333, 0.5, 0.3616], ["C", 0.0, 0.8333, 0.3616], ["C", 0.0, 0.3333, 0.3616], ["H", 0.1667, 0.6667, 0.3384], ["H", 0.3333, 0.0, 0.3384], ["H", 0.1667, 0.1667, 0.3384], ["H", 0.3333, 0.5, 0.3384], ["H", 0.5, 0.8333, 0.3384], ["H", 0.5, 0.3333, 0.3384], ["H", 0.6667, 0.6667, 0.3384], ["H", 0.8333, 0.0, 0.3384], ["H", 0.6667, 0.1667, 0.3384], ["H", 0.8333, 0.5, 0.3384], ["H", 0.0, 0.8333, 0.3384], ["H", 0.0, 0.3333, 0.3384], ["Si", 0.9942, 0.4965, 0.9993], ["Si", 0.1639, 0.8329, 1.0], ["Si", 0.9958, 0.0005, 0.0013], ["Si", 0.1719, 0.3366, 0.0], ["Si", 0.3342, 0.6674, 0.0], ["Si", 0.3331, 0.1659, 0.0003], ["Si", 0.4969, 0.4989, 0.0005], ["Si", 0.6673, 0.8339, 0.0012], ["Si", 0.4964, 0.9963, 0.9995], ["Si", 0.6717, 0.3365, 0.9995], ["Si", 0.8367, 0.6707, 0.9999], ["Si", 0.8328, 0.1619, 0.9996], ["C", 0.1645, 0.6645, 0.0121], ["C", 0.3324, 0.999, 0.0133], ["C", 0.1667, 0.1674, 0.0133], ["C", 0.3337, 0.5026, 0.0145], ["C", 0.4992, 0.833, 0.0138], ["C", 0.5017, 0.3332, 0.0128], ["C", 0.6661, 0.6651, 0.0128], ["C", 0.8317, 0.9996, 0.0152], ["C", 0.6654, 0.1652, 0.0122], ["C", 0.8337, 0.5026, 0.014], ["C", 0.0007, 0.8358, 0.0144], ["C", 0.0006, 0.3321, 0.0122], ["Si", 0.1659, 0.6658, 0.0539], ["Si", 0.3331, 0.9998, 0.0543], ["Si", 0.1664, 0.1666, 0.0544], ["Si", 0.3333, 0.5008, 0.0548], ["Si", 0.4997, 0.8333, 0.0546], ["Si", 0.5008, 0.3334, 0.0541], ["Si", 0.6666, 0.666, 0.0542], ["Si", 0.833, 0.0, 0.0551], ["Si", 0.6661, 0.1659, 0.0539], ["Si", 0.8334, 0.5008, 0.0545], ["Si", 0.0001, 0.8337, 0.0547], ["Si", 0.0002, 0.3329, 0.0539], ["C", 0.1667, 0.5, 0.068], ["C", 0.3333, 0.8333, 0.068], ["C", 0.1667, 1.0, 0.068], ["C", 0.3333, 0.3333, 0.068], ["C", 0.5, 0.6667, 0.068], ["C", 0.5, 0.1667, 0.068], ["C", 0.6667, 0.5, 0.068], ["C", 0.8333, 0.8333, 0.068], ["C", 0.6667, 1.0, 0.068], ["C", 0.8333, 0.3333, 0.068], ["C", 0.0, 0.6667, 0.068], ["C", 0.0, 0.1667, 0.068], ["Si", 0.1667, 0.5, 0.109], ["Si", 0.3333, 0.8333, 0.109], ["Si", 0.1667, 1.0, 0.109], ["Si", 0.3333, 0.3333, 0.109], ["Si", 0.5, 0.6667, 0.109], ["Si", 0.5, 0.1667, 0.109], ["Si", 0.6667, 0.5, 0.109], ["Si", 0.8333, 0.8333, 0.109], ["Si", 0.6667, 1.0, 0.109], ["Si", 0.8333, 0.3333, 0.109], ["Si", 0.0, 0.6667, 0.109], ["Si", 0.0, 0.1667, 0.109], ["C", 0.1667, 0.6667, 0.1227], ["C", 0.3333, 0.0, 0.1227], ["C", 0.1667, 0.1667, 0.1227], ["C", 0.3333, 0.5, 0.1227], ["C", 0.5, 0.8333, 0.1227], ["C", 0.5, 0.3333, 0.1227], ["C", 0.6667, 0.6667, 0.1227], ["C", 0.8333, 0.0, 0.1227], ["C", 0.6667, 0.1667, 0.1227], ["C", 0.8333, 0.5, 0.1227], ["C", 0.0, 0.8333, 0.1227], ["C", 0.0, 0.3333, 0.1227], ["Si", 0.1667, 0.6667, 0.1635], ["Si", 0.3333, 0.0, 0.1635], ["Si", 0.1667, 0.1667, 0.1635], ["Si", 0.3333, 0.5, 0.1635], ["Si", 0.5, 0.8333, 0.1635], ["Si", 0.5, 0.3333, 0.1635], ["Si", 0.6667, 0.6667, 0.1635], ["Si", 0.8333, 0.0, 0.1635], ["Si", 0.6667, 0.1667, 0.1635], ["Si", 0.8333, 0.5, 0.1635], ["Si", 0.0, 0.8333, 0.1635], ["Si", 0.0, 0.3333, 0.1635], ["C", 1.0, 0.5, 0.177], ["C", 0.1667, 0.8333, 0.177], ["C", 0.0, 0.0, 0.177], ["C", 0.1667, 0.3333, 0.177], ["C", 0.3333, 0.6667, 0.177], ["C", 0.3333, 0.1667, 0.177], ["C", 0.5, 0.5, 0.177], ["C", 0.6667, 0.8333, 0.177], ["C", 0.5, 1.0, 0.177], ["C", 0.6667, 0.3333, 0.177], ["C", 0.8333, 0.6667, 0.177], ["C", 0.8333, 0.1667, 0.177], ["Si", 1.0, 0.5, 0.218], ["Si", 0.1667, 0.8333, 0.218], ["Si", 0.0, 0.0, 0.218], ["Si", 0.1667, 0.3333, 0.218], ["Si", 0.3333, 0.6667, 0.218], ["Si", 0.3333, 0.1667, 0.218], ["Si", 0.5, 0.5, 0.218], ["Si", 0.6667, 0.8333, 0.218], ["Si", 0.5, 1.0, 0.218], ["Si", 0.6667, 0.3333, 0.218], ["Si", 0.8333, 0.6667, 0.218], ["Si", 0.8333, 0.1667, 0.218], ["C", 0.1667, 0.6667, 0.2317], ["C", 0.3333, 0.0, 0.2317], ["C", 0.1667, 0.1667, 0.2317], ["C", 0.3333, 0.5, 0.2317], ["C", 0.5, 0.8333, 0.2317], ["C", 0.5, 0.3333, 0.2317], ["C", 0.6667, 0.6667, 0.2317], ["C", 0.8333, 0.0, 0.2317], ["C", 0.6667, 0.1667, 0.2317], ["C", 0.8333, 0.5, 0.2317], ["C", 0.0, 0.8333, 0.2317], ["C", 0.0, 0.3333, 0.2317], ["H", 0.1667, 0.6667, 0.2548], ["H", 0.3333, 0.0, 0.2548], ["H", 0.1667, 0.1667, 0.2548], ["H", 0.3333, 0.5, 0.2548], ["H", 0.5, 0.8333, 0.2548], ["H", 0.5, 0.3333, 0.2548], ["H", 0.6667, 0.6667, 0.2548], ["H", 0.8333, 0.0, 0.2548], ["H", 0.6667, 0.1667, 0.2548], ["H", 0.8333, 0.5, 0.2548], ["H", 0.0, 0.8333, 0.2548], ["H", 0.0, 0.3333, 0.2548], ["Ta", 0.5715, 0.7211, 0.7189], ["O", 0.0293, 0.8675, 0.6692], ["O", 0.4271, 0.1401, 0.9211], ["O", 0.65, 0.404, 0.7484], ["Ta", 0.2801, 0.2829, 0.657], ["O", 0.0757, 0.3723, 0.8967], ["O", 0.4557, 0.3322, 0.6781], ["O", 0.8298, 0.1429, 0.9644], ["O", 0.5896, 0.879, 0.9193], ["O", 0.3445, 0.426, 0.9218], ["O", 0.5485, 0.2026, 0.8281], ["B", 0.06, 0.8955, 0.6409], ["O", 0.033, 0.9644, 0.8118], ["O", 0.6605, 0.8432, 0.8432], ["Ta", 0.4123, 0.8228, 0.9345], ["O", 0.1345, 0.7727, 0.8576], ["B", 0.1373, 0.0955, 0.8023], ["O", 0.6816, 0.1312, 0.685], ["B", 0.9015, 0.3354, 0.644], ["O", 0.4751, 0.9687, 0.9636], ["O", 0.1446, 0.8456, 0.6284], ["O", 0.6208, 0.1061, 0.7597], ["O", 0.8303, 0.1237, 0.9059], ["B", 0.6845, 0.6819, 0.7835], ["O", 0.2933, 0.6587, 0.904], ["B", 0.3391, 0.4227, 0.9515], ["O", 0.6283, 0.6149, 0.7566], ["O", 0.0108, 0.9759, 0.6266], ["O", 0.0028, 0.7784, 0.7193], ["O", 0.3371, 0.1714, 0.9652], ["B", 0.5727, 0.4633, 0.6836], ["O", 0.1419, 0.1474, 0.6796], ["B", 0.0443, 0.4471, 0.8339], ["O", 0.5584, 0.5521, 0.7032], ["O", 0.155, 0.8352, 0.9646], ["Ta", 0.9596, 0.9478, 0.6977], ["O", 0.0507, 0.6449, 0.7686], ["O", 0.7045, 0.5176, 0.6702], ["O", 0.4365, 0.6032, 0.8659], ["B", 0.3304, 0.022, 0.7218], ["O", 0.8184, 0.6366, 0.6274], ["O", 0.5591, 0.826, 0.6861], ["O", 0.594, 0.8602, 0.7509], ["B", 0.6325, 0.1574, 0.8414], ["O", 0.4444, 0.8576, 0.8453], ["O", 0.8245, 0.7952, 0.785], ["Ta", 0.2814, 0.7356, 0.8667], ["O", 0.0294, 0.4951, 0.8076], ["O", 0.7395, 0.6612, 0.8797], ["O", 0.3477, 0.6494, 0.6285], ["B", 0.781, 0.2698, 0.6929], ["O", 0.5981, 0.6271, 0.8066], ["B", 0.8328, 0.4007, 0.95], ["O", 0.3443, 0.6769, 0.9638], ["O", 0.8858, 0.4972, 0.8695], ["Ta", 0.4049, 0.2395, 0.8444], ["O", 0.6771, 0.3741, 0.6284], ["Ta", 0.8692, 0.2987, 0.8872], ["Ta", 0.6694, 0.9801, 0.6597], ["B", 0.2827, 0.8788, 0.6833], ["O", 0.2941, 0.8987, 0.7374], ["O", 0.4185, 0.3791, 0.7588], ["O", 0.2119, 0.745, 0.6859], ["O", 0.8605, 0.6944, 0.9647], ["Ta", 0.0054, 0.848, 0.9401], ["O", 0.3635, 0.6217, 0.7274], ["B", 0.7601, 0.3726, 0.7454], ["O", 0.6801, 0.2021, 0.869], ["O", 0.4699, 0.5074, 0.628], ["O", 0.9773, 0.4596, 0.628], ["O", 0.3212, 0.4841, 0.6669], ["B", 0.9746, 0.5101, 0.7815], ["O", 0.2056, 0.3541, 0.9648], ["B", 0.2252, 0.5095, 0.7243], ["O", 0.7018, 0.349, 0.9643], ["Ta", 0.7918, 0.9876, 0.9369], ["O", 0.2716, 0.1547, 0.8147], ["O", 0.3516, 0.9077, 0.901], ["O", 0.3348, 0.1395, 0.7323], ["O", 0.8316, 0.3757, 0.9211], ["O", 0.0561, 0.0609, 0.7301], ["B", 0.3112, 0.1123, 0.9385], ["O", 0.886, 0.3529, 0.6726], ["B", 0.3803, 0.0496, 0.8978], ["O", 0.5308, 0.9968, 0.6315], ["B", 0.6084, 0.9868, 0.7554], ["O", 0.662, 0.0572, 0.829], ["O", 0.7777, 0.8235, 0.7145], ["O", 0.3251, 0.1774, 0.6286], ["B", 0.5937, 0.9201, 0.839], ["O", 0.1958, 0.367, 0.7264], ["Ta", 0.2673, 0.443, 0.8869], ["O", 0.9515, 0.3216, 0.8467], ["O", 0.3591, 0.0913, 0.8717], ["B", 0.3789, 0.5537, 0.6419], ["B", 0.7338, 0.5077, 0.6419], ["O", 0.6742, 0.844, 0.9662], ["O", 0.3512, 0.0141, 0.691], ["B", 0.9086, 0.8337, 0.8094], ["Ta", 0.925, 0.6795, 0.8703], ["O", 0.8546, 0.402, 0.7685], ["O", 0.7838, 0.33, 0.7191], ["O", 0.4702, 0.4874, 0.9653], ["O", 0.1769, 0.0258, 0.9272], ["O", 0.1281, 0.1794, 0.781], ["O", 0.8685, 0.738, 0.8323], ["O", 0.9741, 0.9917, 0.9659], ["O", 0.8381, 0.1955, 0.6306], ["O", 0.8769, 0.8946, 0.9178], ["O", 0.1637, 0.3122, 0.6267], ["O", 0.9648, 0.4773, 0.9641], ["Ta", 0.1223, 0.716, 0.7306], ["Ta", 0.2269, 0.2306, 0.7451], ["O", 0.6797, 0.8576, 0.6291], ["O", 0.1788, 0.5431, 0.8494], ["O", 0.1103, 0.5312, 0.7223], ["O", 0.8502, 0.0106, 0.6748], ["Ta", 0.6155, 0.6439, 0.8487], ["B", 0.5631, 0.4585, 0.7544], ["O", 0.5423, 0.4364, 0.8465], ["O", 0.2744, 0.299, 0.866], ["O", 0.9979, 0.7316, 0.9084]]}, "definitions": "The barrier for holes is the channel's valence edge less the insulator's, and that for electrons is the insulator's conduction edge less the channel's. By our own rule, the glass's valence edge passes over one filled level for every 20 anions, which in oxides usually puts it 0.2 to 0.7 eV under the highest, and with nitrogen can put it further. Its conduction edge passes over up to as many empty levels that are spread over fewer than ten atoms.", "notes_on_the_results": {"known_limit": "Against 12 measured cases on GaN and SiC, ten of this method's conduction edges were within about 0.8 eV, as often high as low. MgO's was about 3 eV too low, and that of an oxide of Al and Ti 1.5 eV too high. So a change in the barrier for electrons between insulators was no better than predicting none. "}, "run_times": ["r²SCAN and HSE06 on the channel's crystal (8 atoms): 8 s on 16 vCPUs (Intel Xeon).", "melt, quench and vibrations of the glass with PET-MAD, 6 runs (116 atoms): 1,143 to 2,749 s each on 4 vCPUs (AMD EPYC, Intel Xeon).", "r²SCAN relaxation of the glass in the DFT code, 6 runs (116 atoms): 215 to 746 s each on 16 vCPUs (AMD EPYC, Intel Xeon).", "levels of the glass in the DFT code, once with HSE06 and twice with dielectric-dependent PBE0, 6 runs (116 atoms): 225 to 488 s each on 16 vCPUs (AMD EPYC, Intel Xeon).", "melt and quench of the insulator on the channel with PET-MAD, 10 runs (290 atoms): 1,222 to 2,003 s each on 16 vCPUs (AMD EPYC).", "r²SCAN relaxation of the stack in the DFT code, 10 runs (386 atoms): 206 to 440 s each on 16 vCPUs (AMD EPYC, Intel Xeon)."]}